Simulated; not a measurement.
{"kind": "the pinning of a ferroelectric domain wall by a point defect", "material": "ZrO₂", "phase": "the polar orthorhombic phase (Pca2₁), with its long axis a, its polar and spacer layers of oxygen stacked along b, and its polar axis c. Its non-polar parent is taken as the cubic fluorite", "condition": "on its own relaxed lattice", "wall": "180° wall on (100), with the tetragonal pattern reversed and the polar layers in register", "domains": "B is A under the operation (a,b,−c) about a cation's site of the cubic fluorite. The tetragonal pattern is the oxygen columns' alternating shift along a.", "route": "As the wall moves, the threefold oxygens pass through the cations' plane, into the next tetrahedron along c.", "defect": "N in place of O, with a charge of −1", "site": "at (0.25, 0.75, 0.25) of the non-polar parent's cell. The oxygen's site has 3 cation neighbours in A and 3 in B", "method": "Plane-wave PAW DFT at 0 K, with no applied field and no zero-point energy, in our DFT code, whose builds are named with the runs below. The main method is r²SCAN+rVV10, on whose forces the structures were relaxed. The periodic cell has 192 sites and two walls, and is 42 Å long. Its vectors are held at the clean cell's, midway through a step. The defect repeats every 7.2 Å along the wall, one to 51 Å², and every energy is for that area. A uniform background balances its charge, with no correction. Its images make a charged sheet, whose field can attract a wall that is more polarisable than a domain. One wall was put at 6 places, 2.6 Å apart. At each, the defect began on its own site, wherever the switching had carried that, and its diffusion wasn't searched. Deep in a domain the defect lies 10.6 Å or more from either wall. Each time DFT relaxed it, the learned potential PET-MAD then relaxed 11 shaken copies, and DFT tried the lowest other forms that it found, and those from the wall's other places, if any. PET-MAD also relaxed up to 12 starts each time with one nearby oxygen moved by about 1 Å. DFT tried up to three low forms from those, and any like forms from the other places, short of a hop, which lowered none of the structures. Switching carries the defect along, and a wall that leaves it behind wasn't calculated. A wall's stated distance leaves out any slide or lean of under a fifth of a step. At its lowest place, the host's moves and any empty site count from a clean cell whose wall lies only about there, which can shift them by 0.1 Å or more. A climbing elastic band joins each place to the next. It began on the clean wall's path, and on another too where PET-MAD found a lower one from other orders of the moving rows. The values in r²SCAN, PBEsol, LDA and HSE06 are single points on the main method's structures, stretched to each one's own lattice, which tend to agree better than separate relaxations would. Our DFT code's energies are on a shifted 2×2×1 k-mesh, at a cutoff of 540 eV (510 in HSE06). Its search for lower electronic states was on for each of those points, which were closed shells, without spin.", "numerical_checks": "For 55 cases in AlN, GaN and ZnO, a cell of 1.5 or 2 times the area, with longer columns, changed 54 bindings by 0.012 eV on average (7% of their mean size, and 0.15 eV at most, though some under 0.04 eV rose by half or more), and one by 0.22 eV, or 46% (GaN's N vacancy with a charge of +3, which took another form in the wider cell). But the barrier through the defect, less the clean wall's, fell in 46 of the 47 that have one, on average by about 100% of its mean size, and in nine enough to change its sign. For three defects in PbTiO₃, at 2.25 times the area, those two changes were 27% and 87%. For six at HfO₂'s Pbca wall, at twice the area, they were 7% and 104%, and for a charged vacancy the second changed sign. At another of HfO₂'s (010) walls three bindings fell by 8 to 38%, most for a charged vacancy that had held the wall partway through a step. So barriers, and such bindings, hold only for the cell that is named. Other walls of fluorites, and the niobates, hadn't been compared so. In 16 cases VASP's bindings on the same structures differed by 4% on average. Three times as many shaken copies changed none of 15 defects in AlN, HfO₂ and PbTiO₃ by over 1 meV, but shakes can miss a lower form altogether. Only fluorites can have had such starts, and the method says if they did. ", "series": ["The 180° wall on (100), with the tetragonal pattern reversed and the polar layers in register, moving so that the threefold oxygens pass through the cations' plane, into the next tetrahedron along c, in ZrO₂, on its own relaxed lattice, with a defect at (0.25, 0.75, 0.25) of the non-polar parent's cell, in a supercell of 192 sites, changing the defect", "The 180° wall on (100), with the tetragonal pattern reversed and the polar layers in register, moving so that the threefold oxygens pass through the cations' plane, into the next tetrahedron along c, with N in place of O, with a charge of −1, at (0.25, 0.75, 0.25) of the non-polar parent's cell, in a supercell of 192 sites, changing the crystal"], "lab_check": "No measured wall energy, barrier or binding energy was found for HfO₂ or ZrO₂, so these values are unchecked. Of the first twelve 180° walls calculated in Hf₀.₅Zr₀.₅O₂, the main method's lowest is the one that is locally Pbca, which is the one that has been imaged (PMC8814215). That is a weak test, since earlier calculations agree. A preprint's line scans find more La at two of HfO₂'s walls than in the domains (arXiv:2603.15041), and our mark, set beforehand, was that La paired with a vacancy binds by over 0.05 eV at more than half of the walls. It does so at four of the six that were calculated, one of them by only 0.07 eV, and the other two give no binding, since the vacancy hops. That too is weak, as it tests only a sign, and our rule for telling a hop was settled after those runs.", "doubts": ["Some of these results are doubtful; see the notes after them."], "frame": "The wall lies in the xy plane, with the domain A above it and B below, and a step moves it upwards, so that B grows. From the non-polar parent, A's cations are shifted against its anions towards +x, and B's towards −x, and at a 90° wall both towards +z as well. A row is a line of atoms along x.", "meanings": "The binding energy is how far the lowest of the wall's places lies below the defect deep in the domain that it prefers. It's about zero or negative for a defect that repels the wall. It's counted from the named site, and another may be far lower even in a domain. The highest climb is the largest rise from any place to a later one as the wall passes, where steps beyond those calculated are taken to have the clean barrier.", "binding_energy_eV": {"r²SCAN+rVV10": 0.042, "r²SCAN": 0.03, "PBEsol": 0.044, "LDA": 0.061, "HSE06": 0.031}, "energy_deep_in_B_less_that_deep_in_A_eV": {"r²SCAN+rVV10": 0.0, "r²SCAN": 0.001, "PBEsol": 0.0, "LDA": -0.001, "HSE06": 0.0}, "clean_wall's_barrier_eV": {"r²SCAN+rVV10": 0.077, "r²SCAN": 0.071, "PBEsol": 0.086, "LDA": 0.103, "HSE06": 0.079}, "highest_climb_to_pass_the_defect_upwards_and_downwards_eV": {"r²SCAN+rVV10": [0.148, 0.19], "r²SCAN": [0.162, 0.192], "PBEsol": [0.141, 0.185], "LDA": [0.164, 0.198], "HSE06": [0.169, 0.2]}, "agreement": "The methods agree on the sign of the defect's binding energy to the wall, and span 51% of the largest value. The methods agree on the sign of the highest climb to pass the defect, in the harder direction, less the clean wall's barrier, and span 21% of the largest value.", "as_the_wall_passes": {"states": ["defect deep in A", "wall 5.3 Å below the defect", "top of band 1", "wall 2.7 Å below the defect", "top of band 2", "wall 1.5 Å below the defect", "top of band 3", "wall 2.6 Å above the defect", "top of band 4", "wall 5.3 Å above the defect", "top of band 5", "wall 7.8 Å above the defect", "defect deep in B"], "energies_eV": {"r²SCAN+rVV10": [0.0, 0.008, 0.078, 0.013, 0.055, 0.055, 0.148, -0.042, 0.063, -0.009, 0.081, -0.001, 0.0], "r²SCAN": [0.0, 0.008, 0.069, 0.013, 0.042, 0.042, 0.162, -0.03, 0.065, -0.004, 0.08, 0.0, 0.001], "PBEsol": [0.0, 0.008, 0.081, 0.011, 0.052, 0.051, 0.141, -0.044, 0.069, -0.009, 0.09, -0.002, 0.0], "LDA": [0.0, 0.009, 0.1, 0.012, 0.066, 0.065, 0.136, -0.061, 0.074, -0.016, 0.102, -0.004, -0.001], "HSE06": [0.0, 0.008, 0.073, 0.013, 0.039, 0.038, 0.169, -0.031, 0.074, -0.004, 0.09, -0.001, 0.0]}}, "in_r²SCAN+rVV10": {"clean_wall_energy_mJ_per_m2": 232, "single_domain": {"lattice_Å": {"a": 5.271, "b": 5.06, "c": 5.083}, "change_of_polarisation_as_the_wall_passes_by_Berry_phases_µC_per_cm2": 132.8}, "deep_in_A": {"N in place of O": {"distances_to_the_nearest_counter_ions_Å": [2.01, 2.07, 2.1, 3.26], "Bader_charge": -1.65}, "furthest_move_of_a_host_atom": "Zr, by 0.07 Å"}, "deep_in_B": {"N in place of O": {"distances_to_the_nearest_counter_ions_Å": [2.01, 2.07, 2.1, 3.26], "Bader_charge": -1.65}, "furthest_move_of_a_host_atom": "Zr, by 0.08 Å"}, "at_the_lowest_of_the_wall's_places": {"N in place of O": {"distances_to_the_nearest_counter_ions_Å": [2.0, 2.09, 2.18, 3.21], "Bader_charge": -1.66}, "furthest_move_of_a_host_atom": "Zr, by 0.08 Å"}}, "from_the_last_filled_level_to_the_first_empty_one_on_the_k-mesh_deep_in_A_deep_in_B_and_at_the_lowest_place_eV": {"about": "The charged sheet bends the bands across this cell, which can narrow these by 1 eV or more, and in a squat cell its images can widen them. So they're neither the crystal's gap nor a lone defect's level.", "r²SCAN+rVV10": [3.01, 3.0, 2.99], "HSE06": [3.85, 3.84, 3.84], "with_the_walls_and_no_defect": {"r²SCAN+rVV10": 4.28, "HSE06": 5.4}}, "structure_in_r²SCAN+rVV10": {"about": "The atoms within 3.9 Å of the defect at the lowest of the wall's places, in Å from it.", "atoms": ["N 0.000 0.000 0.000", "Zr 0.580 1.783 0.704", "Zr 0.541 -0.885 -1.813", "Zr -1.959 -0.863 0.390", "O -0.740 -2.330 -0.827", "O -2.416 0.972 1.139", "O 2.498 0.027 -1.425", "O -0.122 0.824 -2.762", "O -0.820 -2.011 1.900", "O 0.762 0.988 2.672", "O -2.652 0.048 -1.415", "O -0.740 2.813 -0.829", "O 1.810 -2.335 -0.697", "O 1.722 -1.675 1.892", "O 2.762 0.957 1.137", "Zr 3.062 -0.896 0.394", "O 1.812 2.741 -0.711", "Zr 0.557 -3.245 0.726", "Zr 0.364 -0.872 3.318", "Zr -1.991 1.804 -2.214", "O -0.831 3.055 1.881"]}, "notes_on_the_results": {"doubts": ["From 1 of its places all or part of the flat wall leant or moved, as it relaxed or in the search for lower forms."]}, "run_times": ["r²SCAN+rVV10 relaxation of the unit cell in our DFT code, with starts or steps proposed by the learned potential PET-MAD, and its Berry phases (12 atoms): 42 s on 8 vCPUs (AMD EPYC).", "r²SCAN+rVV10 relaxations and elastic bands of a clean wall in our DFT code, with starts or steps proposed by the learned potential PET-MAD and a rough term for long-range fields (96 atoms): 1,912 s on 16 vCPUs (Intel Xeon).", "r²SCAN+rVV10 single points in our DFT code, with a search for lower electronic states, 3 runs (96 to 192 atoms): 589 to 2,020 s each on 16 vCPUs (AMD EPYC, Intel Xeon).", "r²SCAN+rVV10 relaxations and elastic bands of the clean wall in the defect's cell, in our DFT code, with starts or steps proposed by the learned potential PET-MAD (192 atoms): 2,374 s on 32 vCPUs (AMD EPYC).", "r²SCAN+rVV10 relaxations of the defect with the wall at one place, in our DFT code, with starts or steps proposed by the learned potential PET-MAD, 8 runs (192 atoms): 211 to 750 s each on 16 vCPUs (AMD EPYC, Intel Xeon).", "r²SCAN+rVV10 relaxations in our DFT code, where the defect's forms at the wall's places differed, from each other's: 25 s on 16 vCPUs (Intel Xeon).", "a search by the learned potential PET-MAD for forms of the defect with one anion moved far, and r²SCAN+rVV10 relaxations in our DFT code of any low ones, 8 runs (192 atoms): 115 to 380 s each on 16 vCPUs (AMD EPYC, Intel Xeon).", "r²SCAN+rVV10 elastic bands of one step of the wall, in our DFT code, with starts or steps proposed by the learned potential PET-MAD, 5 runs (192 atoms): 946 to 1,634 s each on 16 vCPUs (AMD EPYC, Intel Xeon).", "r²SCAN+rVV10 elastic band in our DFT code, repeated with more images, with starts or steps proposed by the learned potential PET-MAD (192 atoms): 1,838 s on 16 vCPUs (Intel Xeon).", "r²SCAN relaxation of the unit cell in our DFT code, with starts or steps proposed by the learned potential PET-MAD, and its Berry phases (12 atoms): 49 s on 8 vCPUs (AMD EPYC).", "r²SCAN single points in our DFT code, with a search for lower electronic states, 2 runs (192 atoms): 1,275 to 2,246 s each on 16 vCPUs (Intel Xeon).", "PBEsol relaxation of the unit cell in our DFT code, with starts or steps proposed by the learned potential PET-MAD, and its Berry phases (12 atoms): 51 s on 8 vCPUs (AMD EPYC).", "PBEsol single points in our DFT code, with a search for lower electronic states, 2 runs (192 atoms): 203 to 617 s each on 16 vCPUs (AMD EPYC, Intel Xeon).", "LDA relaxation of the unit cell in our DFT code, with starts or steps proposed by the learned potential PET-MAD, and its Berry phases (12 atoms): 42 s on 8 vCPUs (AMD EPYC).", "LDA single points in our DFT code, with a search for lower electronic states, 2 runs (192 atoms): 201 to 470 s each on 16 vCPUs (AMD EPYC).", "HSE06 relaxation of the unit cell in our DFT code, with starts or steps proposed by the learned potential PET-MAD (12 atoms): 51 s on 8 vCPUs (AMD EPYC).", "HSE06 single points in our DFT code, with a search for lower electronic states, 2 runs (192 atoms): 3,836 to 16,508 s each on 32 vCPUs (Intel Xeon)."]}